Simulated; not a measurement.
{"material": "amorphous SiO₂/largely crystalline HfO₂ with an oxide layer of Al, at 10.9×10¹⁴ cations/cm²", "family": "thinner and thicker dipole layers between amorphous silica and largely crystalline hafnia", "design": {"dopant": "Al", "codopant": null, "share": 50, "cations": 12}, "added_cations_1e14_per_cm2": {"Al": 10.88}, "method": "Learned potentials made this structure. NEP89 quenched the two films, and PET-MAD relaxed them, and then, with every mass set to 25 u, melted the middle of the stack at 5000 K, held it at 3200 K for 4.5 ps, cooled it to 1400 K in 9 ps and then to 100 K, and relaxed it. r²SCAN at 500 eV (PAW, Γ point, dipole correction) then relaxed it for up to 12 steps, towards 0.12 eV/Å. Atoms tagged 0 stayed where the potentials put them, and those tagged 2 moved as one body. The undoped stacks' and crystalline oxides' values were calculated beforehand in the DFT code, with the same PAW files. A threshold shift is the vacuum step of a blank, which is the same stack with a layer of HfO₂, less this stack's. The blank's layer has as many cations as this one. What HSE06 adds to the blank is taken from a blank with eight. No cell was tested for whether bonds still join the silica to the hafnia.", "check_against_measurements": "At this dose the method failed its check. With La, Al and Y, mean shifts from the blank were 0.37 V off, where predicting no shift gives 0.29, though the three came out in the measured order. From the stack with no layer, which wasn't the check's zero, they were 0.20 V off. The measured values were interpolated or scaled from other doses, and the other elements and quantities are unchecked at this one. Measured with Al alone, in other stacks: +40 mV for each 10¹⁴/cm² (Suarez-Segovia et al., IEEE Electron Device Letters), and +0.12 V for 0.56 nm of its oxide (Zheng et al., IEEE Transactions on Electron Devices, 2022).", "limits": "There is no silicon channel, gate metal or fixed charge, and the layer was put at the interface by hand. The potentials have no explicit long-range electrostatics. PET-MAD's energies favour large dipoles more than r²SCAN's do, so it probably exaggerates differences between layers. The slab's free faces can set its gap. The melt's height is fixed by an assumed volume for each oxide, which the added thickness mostly repeats.", "note": "This is one small glass. Its step scatters from glass to glass by 0.6 to 1.2 V, depending on the layer, so only the mean of many is a prediction. A state's shares are as the DFT code divides it among the atoms, and another division would give other shares.", "zero_of_the_shifts": "The blank only adds HfO₂ to HfO₂, which should shift nothing, yet its vacuum step lies 0.41 ± 0.05 V from that of the stack with no layer, for an unknown cause. So the zero of these shifts is unsure by about that much, and those from the blank were mostly more negative than the measured ones.", "threshold_shift_of_all_cells_V": {"mean": 0.295, "standard_error": 0.088, "cells": 125, "mean_from_the_stack_with_no_layer": 0.718}, "r2SCAN": {"vacuum_step_hafnia_less_silica_eV": -2.714, "slab_gap_eV": 3.452, "highest_filled_state_shares": {"Si": 0.03, "O": 0.96, "Hf": 0.0, "Al": 0.01}, "lowest_empty_state_shares": {"Si": 0.0, "O": 0.39, "Hf": 0.61, "Al": 0.0}, "threshold_shift_V": 0.952, "largest_force_left_eV_per_angstrom": 0.109, "dopants": {"Al": {"effective_coordination_number": 4.02, "oxygen_bond_angstrom": 1.802, "share_of_its_oxygens_on_Si": 0.23, "share_of_its_oxygens_on_Hf": 0.6}}, "Si_O_Si_bridges": 44, "oxygens_on_one_Si": 8, "O_O_bonds": 0}, "structure_from_the_learned_potentials": {"cell_angstrom": [10.5, 10.5, 29.0], "elements": "Si O O Si O O O O O O O O O O Si O O O O Si O Si O Si O O O Si O O Si O Si Si O O O O O Si O O Si Si Si Si Si O O O O O O Si Si O O O Si Si Si Si O O O O O O Si Si O O O O Hf O O Hf Hf O O Hf O O O O O Hf Hf O O Hf Hf O O Hf O O O O O Hf O O O Hf Hf Hf O O Hf O O O Hf O O O O O O O O Hf O Hf Hf Hf Hf O O O O O O O O Hf Hf Hf Hf O O O O Al Al O O O O Al O O O O O O O O Al Al O Al Al Al Al Al O Al O O O Al", "tags": "100111110011010010000000101011011001100100010100000110010011110011111001221221222221111112221121211121212221121212221122112211212111221212221111111111111111111111111111111111", "positions_angstrom": [[5.702, 5.468, 9.746], [6.033, 1.217, 6.157], [3.886, 8.082, 8.473], [3.458, 4.59, 11.615], [3.275, 0.749, 12.37], [1.574, 7.45, 9.584], [9.968, 0.082, 10.187], [7.01, 4.617, 10.196], [4.447, 2.524, 7.884], [1.002, 2.716, 5.12], [2.03, 2.908, 13.939], [7.715, 2.088, 10.945], [8.086, 0.843, 7.843], [1.295, 9.395, 11.696], [3.244, 1.565, 8.413], [6.092, 9.52, 7.689], [1.971, 4.853, 10.979], [9.304, 9.105, 7.892], [6.905, 5.936, 5.886], [1.547, 9.244, 5.724], [5.449, 5.414, 8.136], [9.769, 4.477, 8.353], [0.288, 3.91, 7.253], [2.596, 6.413, 5.847], [9.547, 9.885, 12.943], [10.462, 9.365, 5.445], [7.502, 10.146, 10.005], [6.982, 0.121, 6.859], [3.629, 5.213, 13.081], [3.863, 3.066, 11.969], [2.14, 1.703, 5.735], [0.656, 6.849, 11.778], [4.831, 8.037, 11.307], [4.805, 9.402, 8.66], [7.857, 9.764, 5.791], [8.969, 3.294, 9.06], [3.26, 7.686, 11.696], [8.753, 5.523, 7.663], [1.642, 5.239, 5.249], [3.905, 1.669, 11.202], [5.622, 3.816, 5.984], [9.032, 7.354, 5.828], [8.516, 5.862, 6.099], [0.029, 10.385, 11.769], [4.952, 2.414, 6.333], [2.145, 1.29, 13.425], [9.152, 8.893, 6.257], [4.192, 6.049, 5.828], [2.104, 0.169, 5.183], [2.278, 7.878, 5.142], [9.487, 4.816, 5.238], [2.871, 1.813, 9.944], [1.606, 7.89, 13.913], [5.515, 5.344, 6.5], [2.284, 7.912, 8.224], [4.959, 9.32, 10.283], [2.138, 6.531, 7.402], [2.01, 1.713, 7.371], [8.788, 10.302, 9.002], [1.746, 7.956, 12.32], [1.063, 6.108, 10.402], [8.191, 3.533, 10.472], [3.814, 0.082, 8.251], [1.738, 9.137, 7.328], [0.001, 5.391, 9.46], [0.73, 1.3, 12.464], [4.366, 4.827, 10.323], [5.359, 1.273, 10.672], [6.86, 0.728, 11.077], [0.465, 4.179, 5.663], [3.65, 2.209, 5.386], [6.943, 0.199, 12.563], [7.248, 10.155, 23.813], [2.0, 3.144, 23.831], [7.333, 8.403, 19.541], [2.0, 10.148, 23.819], [4.443, 6.641, 23.88], [1.866, 8.43, 19.72], [5.872, 3.144, 22.339], [9.687, 3.148, 23.877], [7.247, 3.151, 23.807], [0.627, 10.149, 22.347], [9.689, 6.651, 23.871], [3.879, 4.471, 19.079], [0.805, 1.261, 18.035], [8.579, 9.989, 19.263], [4.611, 3.486, 15.462], [10.313, 3.436, 13.075], [7.484, 4.896, 19.725], [2.0, 6.651, 23.829], [4.443, 3.139, 23.875], [0.629, 3.15, 22.356], [2.071, 5.041, 19.739], [1.087, 3.12, 20.067], [10.012, 4.898, 22.061], [4.885, 0.023, 18.514], [2.036, 8.396, 21.867], [10.308, 6.582, 16.31], [6.152, 10.173, 20.206], [0.845, 10.161, 20.31], [7.284, 8.398, 21.862], [9.939, 6.678, 18.382], [10.011, 8.4, 22.055], [0.775, 6.653, 20.203], [2.039, 4.901, 21.874], [8.542, 8.399, 23.444], [3.292, 1.391, 23.452], [7.621, 1.387, 19.706], [5.971, 6.51, 19.92], [7.286, 4.906, 21.858], [1.978, 1.24, 19.696], [4.443, 10.141, 23.877], [8.535, 6.759, 19.958], [9.689, 10.149, 23.87], [8.539, 1.399, 23.441], [7.283, 1.399, 21.855], [3.16, 9.893, 19.288], [7.401, 5.619, 15.775], [10.011, 1.402, 22.057], [4.756, 1.392, 22.056], [5.974, 8.853, 17.958], [8.794, 4.972, 18.197], [4.761, 4.895, 22.064], [3.292, 8.391, 23.453], [4.869, 8.376, 15.348], [6.678, 7.687, 16.296], [8.539, 4.898, 23.444], [9.878, 10.336, 17.577], [5.873, 10.145, 22.344], [6.157, 3.227, 20.31], [8.204, 7.794, 17.661], [9.016, 2.363, 13.934], [2.036, 1.404, 21.867], [4.76, 8.392, 22.062], [8.714, 3.197, 19.985], [7.249, 6.65, 23.823], [0.409, 8.532, 18.32], [0.63, 6.649, 22.352], [5.878, 6.645, 22.35], [3.295, 4.892, 23.457], [10.012, 3.26, 18.366], [10.311, 9.181, 15.782], [2.838, 5.655, 15.595], [6.142, 1.626, 18.375], [2.323, 0.301, 14.675], [3.701, 7.099, 15.942], [3.673, 9.876, 15.415], [3.171, 6.867, 19.256], [8.84, 1.613, 18.087], [4.287, 0.6, 16.686], [3.797, 1.85, 19.189], [3.215, 4.316, 14.539], [0.806, 4.963, 18.25], [7.466, 8.907, 14.804], [8.827, 0.516, 15.878], [5.038, 6.469, 17.027], [5.122, 0.317, 14.481], [2.561, 8.43, 16.293], [9.51, 3.516, 16.354], [5.695, 6.918, 10.464], [5.241, 1.729, 15.536], [9.086, 9.762, 14.613], [5.541, 8.341, 12.689], [0.972, 7.86, 15.541], [8.541, 2.219, 15.582], [6.216, 4.281, 16.244], [9.309, 5.218, 15.669], [5.061, 3.087, 18.934], [6.132, 4.335, 18.044], [6.162, 9.613, 13.654], [6.824, 2.601, 15.828], [10.036, 4.999, 14.131], [9.285, 4.025, 11.539], [4.696, 6.048, 18.727]]}, "structure_after_r2SCAN": {"cell_angstrom": [10.5, 10.5, 29.0], "elements": "Si O O Si O O O O O O O O O O Si O O O O Si O Si O Si O O O Si O O Si O Si Si O O O O O Si O O Si Si Si Si Si O O O O O O Si Si O O O Si Si Si Si O O O O O O Si Si O O O O Hf O O Hf Hf O O Hf O O O O O Hf Hf O O Hf Hf O O Hf O O O O O Hf O O O Hf Hf Hf O O Hf O O O Hf O O O O O O O O Hf O Hf Hf Hf Hf O O O O O O O O Hf Hf Hf Hf O O O O Al Al O O O O Al O O O O O O O O Al Al O Al Al Al Al Al O Al O O O Al", "tags": "100111110011010010000000101011011001100100010100000110010011110011111001221221222221111112221121211121212221121212221122112211212111221212221111111111111111111111111111111111", "positions_angstrom": [[5.558, 5.475, 9.737], [6.033, 1.217, 6.157], [3.886, 8.082, 8.473], [3.38, 4.657, 11.592], [3.262, 0.92, 12.335], [1.588, 7.427, 9.589], [10.0, 0.171, 10.069], [6.726, 4.468, 10.234], [4.447, 2.524, 7.884], [1.002, 2.716, 5.12], [1.971, 3.062, 13.776], [7.764, 2.084, 10.936], [8.086, 0.843, 7.843], [1.308, 9.499, 11.598], [3.244, 1.565, 8.413], [6.092, 9.52, 7.689], [1.787, 4.796, 11.152], [9.304, 9.105, 7.892], [6.905, 5.936, 5.886], [1.547, 9.244, 5.724], [5.449, 5.414, 8.136], [9.769, 4.477, 8.353], [0.288, 3.91, 7.253], [2.596, 6.413, 5.847], [9.53, 9.997, 12.776], [10.462, 9.365, 5.445], [7.547, 10.134, 10.022], [6.982, 0.121, 6.859], [3.602, 5.311, 13.034], [4.051, 3.205, 11.848], [2.14, 1.703, 5.735], [0.635, 6.939, 11.758], [4.83, 8.043, 11.273], [4.805, 9.402, 8.66], [7.857, 9.764, 5.791], [8.868, 3.343, 9.027], [3.246, 7.748, 11.653], [8.753, 5.523, 7.663], [1.642, 5.239, 5.249], [3.962, 1.766, 11.158], [5.622, 3.816, 5.984], [9.032, 7.354, 5.828], [8.516, 5.862, 6.099], [0.04, 10.499, 11.635], [4.952, 2.414, 6.333], [2.051, 1.44, 13.292], [9.152, 8.893, 6.257], [4.192, 6.049, 5.828], [2.104, 0.169, 5.183], [2.278, 7.878, 5.142], [9.487, 4.816, 5.238], [2.889, 1.877, 9.936], [1.619, 8.043, 13.845], [5.515, 5.344, 6.5], [2.284, 7.912, 8.224], [4.99, 9.326, 10.271], [2.138, 6.531, 7.402], [2.01, 1.713, 7.371], [8.796, 10.312, 8.967], [1.735, 8.065, 12.241], [1.027, 6.121, 10.418], [8.061, 3.563, 10.424], [3.814, 0.082, 8.251], [1.738, 9.137, 7.328], [0.021, 5.378, 9.45], [0.711, 1.436, 12.271], [4.063, 5.094, 10.208], [5.391, 1.266, 10.649], [6.897, 0.738, 11.058], [0.465, 4.179, 5.663], [3.65, 2.209, 5.386], [6.948, 0.256, 12.568], [7.01, 10.36, 23.535], [1.762, 3.348, 23.552], [7.108, 8.598, 19.286], [1.763, 10.353, 23.54], [4.206, 6.846, 23.601], [1.637, 8.639, 19.428], [5.635, 3.349, 22.061], [9.45, 3.352, 23.598], [7.01, 3.356, 23.528], [0.39, 10.354, 22.068], [9.452, 6.856, 23.592], [3.676, 4.676, 18.813], [0.599, 1.469, 17.769], [8.335, 10.182, 18.995], [4.464, 3.621, 15.367], [10.315, 3.663, 12.844], [7.257, 5.087, 19.454], [1.762, 6.856, 23.551], [4.206, 3.343, 23.596], [0.392, 3.355, 22.077], [1.857, 5.24, 19.46], [0.857, 3.323, 19.81], [9.775, 5.103, 21.783], [4.664, 0.206, 18.283], [1.799, 8.601, 21.589], [10.101, 6.788, 16.088], [5.925, 10.39, 19.951], [0.607, 10.37, 20.034], [7.047, 8.603, 21.584], [9.713, 6.861, 18.148], [9.773, 8.605, 21.777], [0.556, 6.851, 19.934], [1.802, 5.106, 21.596], [8.305, 8.604, 23.166], [3.054, 1.596, 23.174], [7.39, 1.593, 19.426], [5.73, 6.71, 19.673], [7.048, 5.111, 21.579], [1.762, 1.442, 19.42], [4.205, 10.346, 23.599], [8.306, 6.945, 19.727], [9.452, 10.354, 23.591], [8.302, 1.604, 23.162], [7.045, 1.604, 21.577], [2.931, 10.108, 19.062], [7.234, 5.782, 15.537], [9.774, 1.607, 21.778], [4.519, 1.597, 21.777], [5.736, 9.032, 17.732], [8.586, 5.16, 17.952], [4.524, 5.1, 21.786], [3.054, 8.596, 23.174], [4.637, 8.554, 15.143], [6.476, 7.822, 16.082], [8.302, 5.103, 23.166], [9.666, 10.543, 17.33], [5.636, 10.349, 22.066], [5.916, 3.406, 20.035], [7.955, 7.933, 17.449], [9.086, 2.504, 13.7], [1.798, 1.608, 21.589], [4.522, 8.597, 21.783], [8.48, 3.397, 19.733], [7.012, 6.855, 23.545], [0.15, 8.726, 18.08], [0.393, 6.854, 22.074], [5.641, 6.85, 22.071], [3.057, 5.097, 23.179], [9.796, 3.452, 18.117], [10.131, 9.386, 15.573], [2.637, 5.785, 15.483], [5.924, 1.818, 18.074], [2.136, 0.442, 14.539], [3.47, 7.268, 15.735], [3.504, 10.047, 15.234], [2.943, 7.064, 19.011], [8.632, 1.812, 17.847], [4.079, 0.792, 16.478], [3.586, 2.055, 18.947], [3.082, 4.451, 14.469], [0.596, 5.155, 17.99], [7.327, 9.046, 14.689], [8.627, 0.712, 15.638], [4.839, 6.65, 16.797], [4.996, 0.467, 14.329], [2.359, 8.581, 16.23], [9.323, 3.714, 16.111], [5.708, 6.903, 10.482], [5.116, 1.883, 15.362], [8.906, 9.947, 14.386], [5.542, 8.363, 12.647], [0.797, 8.071, 15.4], [8.424, 2.41, 15.273], [6.085, 4.424, 15.997], [9.146, 5.411, 15.417], [4.842, 3.282, 18.637], [5.967, 4.504, 17.787], [6.014, 9.715, 13.574], [6.708, 2.78, 15.513], [9.966, 5.177, 13.932], [9.111, 4.224, 11.435], [4.46, 6.264, 18.48]]}, "run_times": ["melt and quench of 2 cells with the learned potential PET-MAD, 64 runs (174 atoms): 3,056 to 6,190 s each on 4 vCPUs (AMD EPYC).", "r²SCAN relaxation, 128 runs (174 atoms): 103 to 1,002 s each on 16 vCPUs (AMD EPYC, Intel Xeon).", "HSE06 single point, 4 runs (174 atoms): 357 to 930 s each on 16 vCPUs (AMD EPYC, Intel Xeon)."]}